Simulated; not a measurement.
{"formula": "Fr5AuH4", "space_group": "Immm", "property": "Mössbauer parameters", "of": {"nucleus": "197Au"}, "method": {"name": "r²SCAN+rVV10", "program": "dft", "known_error": "Those of linear gold(I) were 11 to 38% too small, and those of square-planar gold(III) up to 1.9 mm/s off, most of all where the measured one is near zero."}, "notes": ["Spin–orbit coupling is left out, which can move the gradients at and beside Au. In our tests it moved some heavy elements' by next to nothing, and Bi's in Bi₂Se₃ by over half.", "The line was fitted to shifts from −1.47 to +2.45 mm/s, so one outside that range may be further off.", "The remaining notes are on the crystal's structure and ground state.", "Nearly all the compounds of Fr from which the hull is built are copies of like elements' compounds, so a missing competing phase is likelier than usual.", "The gap in r²SCAN+rVV10 is typically 20 to 30% too narrow, by our tests."], "structure": {"cell": {"a": 4.598, "b": 6.715, "c": 23.468}, "sites": [["Fr", "2a", 0, 0, 0], ["Fr", "4i", 0, 0, 0.1971], ["Fr", "4i", 0, 0, 0.3841], ["Au", "2d", 0.5, 0, 0.5], ["H", "4j", 0.5, 0, 0.103], ["H", "4j", 0.5, 0, 0.2931]], "relaxed_in": "r²SCAN+rVV10", "starting_structure": "a guess, made by putting other elements into another crystal's structure, with its cell estimated from like compounds, by learned potentials and a fit to DFT's volumes"}, "values": {"sites": {"Au": {"isomer_shift_mm_per_s": null, "quadrupole_splitting_mm_per_s": 0.24, "Vzz_1e21_V_per_m2": 2.24, "asymmetry": 0.2, "Vzz_axis": "along c"}}}, "ground_state": {"method": "r²SCAN+rVV10", "program": "dft", "energy_above_hull_meV_per_atom": 40, "magnetic_order": "none"}, "notes_on_the_results": {"notes": ["The parameters are for atoms at rest. Velocities are for the γ ray of 77.3 keV. The splitting has the sign of eQVzz, for the ground level's tabulated quadrupole moment Q of +547 mb (Stone, IAEA, INDC(NDS)-0833, 2021).", "At Au the isomer shift comes out as +9.37 mm/s.", "By Löwdin's projections in the DFT code, Au's d orbitals hold 9.95 electrons, and dxy + dx²−y² − (dxz + dyz)/2 − dz² is 0.00, with z along the axis of Vzz. These counts move charge from anions to cations, so they compare only between sites with like neighbours, and to about 0.03 electron. A positive imbalance makes Vzz more positive, but uneven p orbitals, which aren't counted, often outweigh it.", "The isomer shift is against a source in Pt, from the density at the nucleus by a straight line that is fitted to the measured shifts of 12 sites. It misses those by nearly a fifth of their range, so the shift isn't given as a value."]}, "run_times": {"this_property": ["r²SCAN+rVV10 single point with electric field gradients (10 atoms, 120 k-points): 16 s on 4 vCPUs (Intel Xeon).", "r²SCAN+rVV10 single point (10 atoms, 120 k-points): 70 s on 4 vCPUs (Intel Xeon).", "Together these used 5.7 vCPU-minutes."]}}